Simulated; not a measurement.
{"formula": "Li4Br3Cl", "space_group": "Pmn2_1", "property": "orbital make-up of the electronic states", "method": {"name": "r²SCAN, with Löwdin's projections of the states", "program": "our DFT code", "known_error": "In our tests on 61 crystals, our DFT code and VASP agreed within 0.05 eV on a centre and 1 point on a share nine times in ten, but another choice of orbitals often changes a share by 10 to 60% of itself, and typically moves a centre by 0.1 eV, or by 0.3 for an early metal's d and 0.7 for a metal's p."}, "notes": ["Our DFT code projects the states on free atoms' orbitals, made orthogonal by Löwdin's method, and our own script averages over energy, so counts and shares are approximate.", "A shell's centre is the mean energy of the middle 80% of its filled states, over all its element's atoms, and its marks are the means around their 10% and 90% points. Its count includes its share of the bonds, so a formally empty shell has one too.", "Energies are from the valence-band top, and states are counted down to −17 eV. A shell may have gaps between its marks, so its centre is a mean and needn't be a level. Weight in a distant band can pull a mark far out, and the centre too.", "The shares of the highest filled and the lowest empty state are means over any states that are degenerate with them. Those within 0.3 eV can differ, since a flatter band nearby can outweigh that state.", "These states are calculated without spin–orbit coupling, which would split Br 4p.", "The remaining notes are on the crystal's structure and ground state.", "The gap of a halide in r²SCAN is typically 25 to 35% too narrow, by our tests."], "caution": "Some of these results are doubtful; see the notes after them.", "values": {"filled_shells": {"Br 4p": {"electrons_per_atom": 5.7, "centre_eV": -0.8, "lower_mark_eV": -1.8, "upper_mark_eV": -0.2}, "Cl 3p": {"electrons_per_atom": 5.8, "centre_eV": -1.62, "lower_mark_eV": -2.0, "upper_mark_eV": -0.8}}, "shares_within_0.3_eV_of_the_valence_band_top_percent": {"Br 4p": 96, "Cl 3p": 3, "the rest": 1}, "shares_within_0.3_eV_of_the_conduction_band_bottom_percent": {"Br 4p": 2, "the rest": 98}, "shares_of_the_highest_filled_state_percent": {"Br 4p": 89, "Cl 3p": 10, "the rest": 1}, "shares_of_the_lowest_empty_state_percent": {"the rest": 100}}, "structure": {"cell": {"a": 8.177, "b": 7.087, "c": 6.575}, "sites": [["Li", "2a", 0, 0.1496, 0], ["Li", "2a", 0, 0.829, 0.4755], ["Li", "4b", 0.2404, 0.6728, 0.0009], ["Br", "2a", 0, 0.1611, 0.6142], ["Br", "4b", 0.2492, 0.3318, 0.1149], ["Cl", "2a", 0, 0.8311, 0.1144]], "relaxed_in": "r²SCAN", "starting_structure": "a calculated one from the Alexandria database"}, "ground_state": {"method": "r²SCAN", "program": "our DFT code", "energy_above_hull_meV_per_atom": 2, "magnetic_order": "none"}, "notes_on_the_results": {"notes": ["The rest of the states lies in shells that aren't named, such as most elements' outer s, or in no orbital, as between the atoms. At the conduction-band bottom it is so large that the named shells are a poor description. Most metals' empty p shells aren't projected on, so their neighbours' counts and shares take in part of that weight."]}, "run_times": {"this_property": ["Our DFT code, r²SCAN single point with density of states (16 atoms, 48 k-points, 504-point k-mesh for the density of states): 31 s on 16 vCPUs (Intel Xeon)."]}}